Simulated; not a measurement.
{"formula": "GaS", "space_group": "R3m", "property": "second-order optical susceptibility", "method": {"name": "r²SCAN perturbation theory to third order, for the electrons at low frequency with the ions held, on the structure from r²SCAN+rVV10", "program": "The DFT code, with our own scripts for the figures over directions", "known_error": "In our tests on 17 crystals with gaps over 1.5 eV in r²SCAN, a main entry was typically 15% from the one measured with infrared light and at worst 3 times it, in NaNO₂, and small entries were far rougher."}, "notes": ["The response has local fields but no excitons, and keeps r²SCAN's own gap, which is about 2.3 eV on its k-mesh, though a mesh can miss the band edges.", "d is half of χ⁽²⁾, in Voigt's notation with x along a and z along c. Symmetry, and Kleinman's at low frequency, gives the entries that aren't listed, and all change sign in the inverted crystal.", "A powder's d is Kurtz and Perry's root mean square over orientations, which ignores phase matching. The largest d is a size, without its sign.", "Miller's ratio is the powder's d over the cube of the mean linear susceptibility.", "The remaining notes are on the crystal's structure and ground state.", "The gap in r²SCAN+rVV10 is typically 20 to 30% too narrow, by our tests."], "values": {"powder_d_pm_per_V": 13.5, "largest_d_with_pump_and_harmonic_polarised_alike_pm_per_V": 19.6, "light_polarised_for_that_d": "at θ = 88° from z and φ = 30° from x", "d_pm_per_V": {"d22": 19.5, "d33": -1.62, "d31": -0.77}, "refractive_indices_for_light_polarised": {"across c": 2.531, "along c": 2.214}, "miller_ratio_pm_per_V": 0.115}, "measured": ["Measured on GaS (beta, hexagonal layered, P63/mmc): refractive index 2.65 (single crystal, at 1000 nm, in the basal plane, 300 K, optical transmission and reflection).", "Measured on GaS (P63/mmc): refractive index 2.715 (at 633 nm)."], "structure": {"cell": {"a": 3.58, "c": 23.282}, "sites": [["Ga", "3a", 0, 0, 0], ["Ga", "3a", 0, 0, 0.1047], ["S", "3a", 0, 0, 0.2874], ["S", "3a", 0, 0, 0.484]], "relaxed_in": "r²SCAN+rVV10", "starting_structure": "a calculated one from the Alexandria database"}, "ground_state": {"method": "r²SCAN+rVV10", "program": "dft", "energy_above_hull_meV_per_atom": 0, "magnetic_order": "none"}, "run_times": {"this_property": ["r²SCAN DFPT Raman tensors and χ⁽²⁾ with their ground state (4 atoms, 100 k-points, 1,372-point k-mesh for the density and further k-points of its own for the field's response): 60 s on 16 vCPUs (AMD EPYC)."]}}